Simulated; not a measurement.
{"material": "amorphous Ge₃₁Sb₂₃Se₂₅Te₂₁", "family": "selector and phase-change alloys", "design": {"base": "Sb", "second": "Se", "second_percent": 25, "third": "Ge", "third_percent": 31, "fourth": "Te", "fourth_percent": 21}, "nominal_atomic_percent": {"Ge": 31.0, "Sb": 23.0, "Se": 25.0, "Te": 21.0}, "method": "One cell of this glass, which learned potentials quenched from the melt and DFT then relaxed. One cell's values scatter about the glass's. The melts were cooled under a load, which was chosen to bring six trial glasses near their measured densities. So fast a quench leaves more disorder than a real glass has, and the composition may really crystallise or unmix. The cells were relaxed in r²SCAN+rVV10 at one k-point, without spin, first by VASP and then more tightly by our DFT code, which moved this cell's atoms by up to 0.21 Å. The density, the neighbours, the spectrum and HSE06's levels are our DFT code's, of the cells as it left them. The moduli, the formation energy and any dielectric constant are VASP's, of the cells as VASP had left them. A cell counts as relaxed if no force is over 0.15 eV/Å. A learned potential proposes how the ions follow a strain or a field, and directions in which it slides are pinned. That can leave one cell's modulus a fifth too high. The moduli are Voigt's averages, an upper bound. Neighbours are counted within 0.4 Å of the sum of their covalent radii but not across four-membered rings, and their means are over the atoms. The mean bond length averages each kind of bond's median. The formation energy is from the elements' crystals and molecules, whose runs had their own cutoff and k-meshes, with no correction. The electrons' responses are plain r²SCAN's. The spectrum is our DFT code's, of independent electrons on a 2×2×2 mesh, with the empty bands raised by HSE06's shift. Tauc's line is fitted where α is 100,000 to 400,000 per cm. The index is at 1550 nm, from that spectrum alone. The index leaves out the defects' absorption, below the Tauc gap or under 0.25 eV in r²SCAN. A nearly gapless cell's index can be a fifth from the others'. In plain r²SCAN this cell's gap is 0.50 eV at Γ, but 0.32 eV on the spectrum's mesh, so a gap at Γ overstates its band gap.", "check_against_measurements": {"summary": "Against measurements on chalcogenide films and glasses, this method's mean error, and its root-mean-square error in a change, were: density 3% low and 4% (32 cases, and 1 with no value); Young's modulus 14% low and 20% (32 cases); index 7% high and 11% (18 cases); dielectric constant κ 4% high and 24% (8 cases, and 2 with no value); Tauc gap 22% low and 29% (27 cases). Over amorphous materials of all sorts, they were 1% high and 2% for 50 bond lengths, and 1% high and 13% for 53 coordination numbers. Between like materials the Tauc gap did no better than predicting no change. There were too few cases to judge dielectric constant κ. No formation energy or thermal conductivity was compared. The check didn't have our DFT code's relaxation, spectra and levels, so the errors with those are untested.", "properties": {"density": {"bar": "met", "least_change_taken_as_resolved": "10%"}, "Young's modulus": {"bar": "missed, with an error in a change of 20%, against a bar of 13% and 44% for predicting no change", "least_change_taken_as_resolved": "22%"}, "refractive index": {"bar": "missed, with an error in a change of 11%, against a bar of 3.5% and 22% for predicting no change", "least_change_taken_as_resolved": "13%"}, "mean bond length": {"bar": "missed, with an error in a change of 2.7% among films, against a bar of 2% and 22% for predicting no change", "least_change_taken_as_resolved": "4%"}, "mean coordination number": {"bar": "missed, with an error in a change of 13% (15% among films), against a bar of 10% and 69% for predicting no change", "least_change_taken_as_resolved": "17%"}}, "failed": {"Tauc gap, between like materials": "an error in a change of 29%, against a bar of 9% and 24% for predicting no change"}}, "atoms_in_the_cell": {"Ge": 32, "Sb": 24, "Se": 26, "Te": 22}, "density_g_per_cm3": 5.37, "youngs_modulus_gpa": null, "mean_coordination": 2.942, "mean_bond_length_angstrom": 2.643, "formation_energy_ev_per_atom": -0.023, "refractive_index": 4.657, "tauc_gap_ev": 0.486, "bulk_modulus_gpa": null, "shear_modulus_gpa": null, "hse06_gap_between_levels_at_gamma_ev": 0.699, "failures": ["It gave no response to a field. As VASP had left it, its ε∞ was very uneven or far too large, as a level in the gap can make it, and is left out."], "structure_from_the_learned_potential": {"cubic_cell_side_angstrom": 14.567, "positions_angstrom": {"Ge": [[2.741, 1.127, 10.047], [0.331, 7.821, 8.157], [3.103, 9.008, 11.508], [4.296, 1.316, 8.085], [7.791, 1.759, 10.313], [13.06, 4.513, 10.106], [7.424, 11.288, 13.56], [13.945, 12.998, 0.938], [14.281, 5.075, 3.863], [6.484, 11.354, 4.791], [12.811, 7.272, 6.635], [14.338, 1.348, 5.206], [6.898, 8.201, 10.717], [7.542, 9.964, 3.006], [5.684, 2.875, 5.179], [5.082, 9.453, 7.5], [9.964, 3.191, 4.317], [6.708, 8.955, 13.068], [8.493, 7.982, 7.152], [3.473, 6.605, 10.732], [12.496, 3.394, 7.815], [2.92, 5.153, 12.674], [10.53, 10.895, 0.618], [0.052, 1.836, 2.745], [1.007, 14.498, 6.93], [0.183, 9.244, 4.185], [3.931, 8.363, 3.551], [9.599, 4.105, 12.934], [10.749, 3.791, 10.795], [2.85, 10.552, 6.679], [7.507, 5.722, 4.334], [4.141, 10.634, 4.51]], "Sb": [[3.385, 6.062, 4.818], [2.723, 13.873, 3.12], [10.601, 7.868, 12.697], [3.332, 12.574, 13.541], [1.912, 5.463, 2.352], [8.982, 14.449, 11.843], [11.483, 10.167, 3.833], [6.909, 0.772, 7.967], [7.002, 4.912, 13.282], [11.506, 14.373, 3.315], [2.623, 13.048, 10.689], [14.269, 8.684, 11.918], [12.641, 10.259, 10.022], [7.542, 3.062, 1.034], [13.776, 3.796, 12.624], [5.955, 5.788, 10.071], [0.293, 13.844, 12.125], [3.177, 0.511, 0.462], [7.56, 13.947, 5.01], [0.751, 10.628, 9.102], [12.249, 14.564, 8.851], [6.292, 13.62, 12.652], [0.639, 11.503, 13.698], [8.72, 12.43, 9.784]], "Se": [[7.303, 10.358, 6.878], [9.689, 10.97, 12.828], [14.532, 0.752, 0.546], [3.982, 11.766, 2.399], [9.164, 1.031, 3.144], [2.2, 2.776, 2.929], [6.281, 13.103, 9.03], [3.984, 3.301, 6.799], [9.892, 13.858, 7.952], [5.366, 4.567, 3.491], [9.045, 3.486, 9.204], [0.636, 1.358, 8.837], [10.219, 12.375, 4.42], [9.441, 8.608, 3.481], [13.11, 7.183, 4.159], [7.853, 3.528, 5.93], [3.329, 13.964, 6.941], [8.938, 8.483, 9.564], [1.76, 8.328, 6.022], [12.07, 0.886, 5.742], [5.561, 0.762, 4.028], [9.602, 2.145, 14.329], [11.57, 13.167, 0.453], [4.419, 8.582, 13.572], [9.05, 4.842, 2.559], [7.989, 11.697, 1.352]], "Te": [[11.504, 5.49, 14.045], [1.815, 5.649, 8.942], [14.171, 12.257, 7.049], [5.818, 2.615, 11.784], [12.658, 9.061, 14.299], [5.792, 6.897, 7.383], [10.962, 5.455, 7.015], [2.007, 2.67, 12.106], [12.623, 7.105, 10.145], [12.698, 3.573, 2.426], [0.651, 6.047, 13.634], [6.078, 7.941, 2.16], [4.277, 4.806, 0.252], [1.754, 8.601, 2.041], [0.17, 3.836, 6.229], [8.391, 7.549, 14.511], [11.818, 1.467, 11.365], [12.347, 12.783, 11.155], [6.094, 0.139, 0.668], [0.044, 12.569, 3.404], [11.534, 9.59, 6.682], [5.172, 10.105, 10.07]]}}, "structure_relaxed_by_dft": {"cubic_cell_side_angstrom": 14.62, "positions_angstrom": {"Ge": [[3.399, 0.935, 9.976], [0.111, 7.788, 8.455], [3.098, 8.959, 11.351], [4.544, 0.799, 7.68], [7.423, 1.866, 9.866], [12.99, 4.626, 10.121], [7.637, 11.244, 13.579], [13.734, 13.057, 1.382], [14.298, 5.092, 3.988], [6.479, 11.157, 4.724], [12.821, 7.285, 6.713], [14.297, 1.188, 5.425], [6.858, 8.28, 10.654], [7.472, 9.772, 2.926], [5.462, 2.948, 5.027], [5.033, 9.141, 7.365], [10.0, 3.236, 4.323], [6.748, 9.031, 12.992], [8.634, 7.862, 7.265], [3.409, 6.562, 10.766], [12.447, 3.445, 7.887], [2.66, 5.211, 12.73], [10.479, 11.07, 0.938], [14.541, 1.902, 3.037], [1.144, 14.404, 6.981], [0.076, 9.243, 4.027], [3.853, 8.466, 3.337], [9.621, 4.192, 12.919], [10.61, 3.883, 10.673], [2.845, 10.401, 6.564], [7.436, 5.691, 4.436], [4.103, 10.687, 4.409]], "Sb": [[3.215, 6.294, 4.751], [3.026, 14.419, 2.804], [10.908, 8.151, 12.951], [3.871, 12.535, 13.463], [1.811, 5.493, 2.254], [8.936, 0.388, 11.583], [11.328, 10.215, 4.117], [7.211, 0.429, 7.311], [6.984, 4.83, 13.261], [11.407, 14.341, 3.56], [2.641, 13.009, 10.851], [0.295, 9.577, 13.152], [13.338, 10.218, 10.862], [7.644, 3.129, 1.055], [13.757, 3.782, 12.631], [5.947, 5.801, 10.234], [0.476, 14.188, 12.305], [3.749, 0.612, 0.051], [7.327, 13.731, 4.357], [1.216, 10.422, 9.429], [12.499, 14.218, 8.687], [6.468, 13.46, 12.57], [0.916, 12.141, 14.268], [8.897, 12.561, 10.057]], "Se": [[7.207, 10.139, 6.803], [9.968, 11.151, 13.111], [0.091, 0.645, 1.026], [4.02, 12.069, 2.42], [9.226, 1.173, 3.116], [2.062, 2.911, 3.171], [6.65, 13.012, 8.799], [3.941, 2.992, 6.801], [10.323, 13.055, 7.964], [5.291, 4.721, 3.452], [8.779, 3.783, 9.166], [1.17, 1.231, 8.876], [9.939, 12.402, 4.596], [9.407, 8.515, 3.527], [13.05, 7.206, 4.208], [7.638, 3.444, 5.853], [3.322, 13.823, 6.25], [8.962, 8.566, 9.653], [1.57, 8.33, 5.861], [12.002, 0.938, 6.044], [5.42, 1.013, 3.568], [9.783, 2.34, 14.452], [11.381, 13.418, 0.811], [4.395, 8.937, 13.504], [9.04, 4.935, 2.629], [7.755, 11.643, 1.363]], "Te": [[11.441, 5.634, 14.163], [1.855, 5.775, 8.813], [14.391, 12.14, 7.335], [5.67, 2.687, 11.78], [12.729, 9.214, 0.37], [5.922, 6.612, 7.472], [10.942, 5.482, 6.93], [1.792, 2.875, 11.969], [12.707, 7.219, 10.2], [12.636, 3.601, 2.543], [0.337, 6.143, 13.536], [5.965, 7.879, 1.919], [4.103, 4.879, 0.232], [1.667, 8.682, 1.849], [0.096, 3.755, 6.367], [8.479, 7.621, 14.4], [11.485, 1.427, 10.916], [12.767, 12.91, 11.393], [6.518, 0.146, 0.441], [14.104, 12.552, 3.89], [11.492, 9.586, 6.946], [5.08, 10.092, 9.871]]}}, "structure_as_vasp_had_left_it": {"cubic_cell_side_angstrom": 14.632, "positions_angstrom": {"Ge": [[3.287, 1.01, 10.049], [0.109, 7.823, 8.423], [3.093, 8.947, 11.351], [4.483, 0.923, 7.775], [7.539, 1.835, 9.966], [13.007, 4.643, 10.085], [7.627, 11.239, 13.614], [13.8, 13.031, 1.418], [14.284, 5.094, 3.941], [6.521, 11.186, 4.721], [12.814, 7.249, 6.673], [14.309, 1.203, 5.433], [6.853, 8.277, 10.654], [7.491, 9.774, 2.933], [5.483, 2.97, 5.049], [5.044, 9.164, 7.357], [10.03, 3.235, 4.291], [6.73, 9.029, 12.993], [8.66, 7.897, 7.261], [3.404, 6.55, 10.745], [12.41, 3.454, 7.842], [2.682, 5.2, 12.727], [10.508, 11.06, 0.932], [14.577, 1.892, 3.038], [1.119, 14.442, 7.018], [0.04, 9.252, 3.98], [3.862, 8.497, 3.344], [9.623, 4.192, 12.908], [10.639, 3.887, 10.676], [2.843, 10.436, 6.57], [7.466, 5.713, 4.426], [4.132, 10.72, 4.424]], "Sb": [[3.222, 6.324, 4.767], [3.064, 14.456, 2.856], [10.909, 8.132, 12.922], [3.877, 12.538, 13.522], [1.822, 5.497, 2.265], [9.009, 0.315, 11.672], [11.347, 10.224, 4.095], [7.152, 0.534, 7.486], [6.967, 4.813, 13.233], [11.443, 14.356, 3.548], [2.65, 13.043, 10.892], [0.304, 9.556, 13.16], [13.365, 10.207, 10.863], [7.643, 3.113, 1.036], [13.736, 3.815, 12.626], [5.949, 5.799, 10.203], [0.43, 14.191, 12.318], [3.767, 0.611, 0.091], [7.4, 13.745, 4.337], [1.254, 10.481, 9.477], [12.482, 14.199, 8.693], [6.477, 13.474, 12.587], [0.922, 12.132, 14.256], [8.878, 12.534, 10.072]], "Se": [[7.218, 10.186, 6.827], [9.96, 11.122, 13.12], [0.152, 0.607, 1.043], [4.001, 12.089, 2.427], [9.263, 1.156, 3.076], [2.082, 2.917, 3.191], [6.607, 13.054, 8.872], [3.963, 3.1, 6.839], [10.287, 13.057, 7.969], [5.292, 4.744, 3.468], [8.794, 3.769, 9.182], [1.051, 1.24, 8.923], [9.981, 12.425, 4.623], [9.436, 8.507, 3.486], [13.026, 7.189, 4.153], [7.674, 3.462, 5.85], [3.332, 13.912, 6.339], [8.971, 8.556, 9.674], [1.542, 8.378, 5.846], [12.01, 0.943, 6.051], [5.474, 1.008, 3.619], [9.791, 2.335, 14.438], [11.454, 13.398, 0.81], [4.379, 8.902, 13.511], [9.053, 4.933, 2.605], [7.752, 11.663, 1.387]], "Te": [[11.463, 5.621, 14.152], [1.826, 5.765, 8.813], [14.418, 12.15, 7.352], [5.648, 2.609, 11.704], [12.731, 9.189, 0.357], [5.929, 6.631, 7.442], [10.873, 5.493, 6.902], [1.774, 2.851, 12.024], [12.684, 7.235, 10.172], [12.663, 3.567, 2.481], [0.361, 6.153, 13.534], [5.972, 7.895, 1.914], [4.13, 4.84, 0.214], [1.681, 8.687, 1.833], [0.068, 3.789, 6.345], [8.441, 7.548, 14.356], [11.53, 1.434, 10.914], [12.739, 12.896, 11.405], [6.542, 0.131, 0.471], [14.159, 12.548, 3.934], [11.497, 9.577, 6.92], [5.079, 10.097, 9.876]]}}, "notes_on_the_results": {"why_null": "Values of youngs_modulus_gpa, bulk_modulus_gpa and shear_modulus_gpa that aren't known to be sound are left out."}, "run_times": ["melt and quench on a learned NEP in LAMMPS, and an anneal on PET-MAD-S 1.6, 6 runs (96 to 104 atoms): 695 to 1,198 s each on 4 vCPUs (AMD EPYC, Intel Xeon).", "r²SCAN+rVV10 relaxation in our DFT code, 6 runs (96 to 104 atoms): 93 to 263 s each on 8 vCPUs (AMD EPYC, Intel Xeon).", "r²SCAN optical spectrum and HSE06 levels in our DFT code, 6 runs (96 to 104 atoms): 110 to 279 s each on 16 vCPUs (AMD EPYC, Intel Xeon)."]}